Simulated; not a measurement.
{"material": "amorphous HfSiO₄", "defect": "S in place of O", "method": "These results are calculated by density functional theory, in the hybrid HSE06 unless a key names another functional. The film is modelled by 6 periodic cells, with no surface, which were chosen from 8 for a low energy, a wide gap and few dangling bonds. First the learned potential PET-MAD-S 1.6 quenched them from the melt at about 70 K/ps, with springs to keep hot anions from pairing. r²SCAN then aged each by keeping whichever of over 100 local disturbances lowered it, and r²SCAN+rVV10 relaxed it to zero stress. Plain r²SCAN then relaxed its atoms once more. Each site is a random O atom of a cell. The film only relaxes about the defect, and isn't melted or annealed with it, so an impurity that was there during growth may be bonded otherwise. Our plane-wave PAW DFT code relaxed each charge at fixed volume and spin, first in r²SCAN (500 eV) from distorted starts and from the neighbouring charges' structures, and then in HSE06 (450 eV) from the best of those, at Γ. Spin–orbit coupling and zero-point motion are left out. Charged cells have Kumagai and Oba's correction, and vertical levels that of Gake et al., both in our own code, with the film's dielectric constants from perturbation theory in r²SCAN, at Γ in one to three of its cells.", "known_error": "In our tests, mostly on vacancies, H and main-group guests in oxides and nitrides, a site's thermodynamic level in HSE06 moved by 0.05 eV in VASP at the same structures (root mean square), by 0.2 in a cell four times as large, and by 0.2 with 60% more starts, which moved a mean of six sites by 0.1. Most hardly moved, and a few by 1 eV or more. Those starts moved HSE06's vertical levels by 0.4 eV, and formation energies in both HSE06 and r²SCAN by 0.2, apart from two sites in Si₃N₄. Where we compared them, HSE06's gaps of such cells lay from about 1.5 eV under measured ones (SiO₂ and AlN) to about 1 over (Nb₂O₅), so whether a level near an edge is in a real film's gap isn't settled.", "check_against_measurements": "In HSE06, eleven vertical levels in amorphous oxides were 0.9 eV from measured absorption, photoemission and detrapping energies (root mean square), which misses our bar of 0.6, though an absorption also has the attraction that these leave out. The error in a change was 1.2 eV, against 2.1 for predicting none. HSE06's thermodynamic levels in two silicate glasses failed against redox potentials in melts: under 80% of pairs were in order, and changes were worse than predicting none. A melt compensates each charge and these cells don't, and the errors follow the defect's charge, by about 1 eV for each unit.", "definitions": "A level is the Fermi level at which two relaxed charges are equal in energy, whatever barrier lies between them. A vertical level keeps the atoms of its first charge, and has no attraction between electron and hole. Each method's edges are its own highest filled and lowest empty levels of the same cell with nothing added. They can be tail states, and they and the film's own traps can lie on the miscoordinated atoms that a fast quench leaves. U is the level at which a charge gains an electron less that at which it loses one. It is given only at sites where every carrier is on or beside the defect, so its mean needn't be the difference of the mean levels. A carrier counts as spread if under about half of it lies in a sphere of 15 atoms' volume. So small a cell can't hold a shallow, hydrogen-like state. A state with no unpaired electron is spin-restricted. Each method has its own state of each charge, which is the lowest that it found, except that one with a spread carrier has to be 0.7 eV lower to count, and one with a carrier trapped elsewhere 0.5 eV. Charges that weren't tried can be lower, as the film itself can trap further carriers. A bond is any contact within 0.45 Å of the covalent radii's sum that no third atom bridges at over 80°. Formation energies have the Fermi level at the method's own valence edge, and exchange atoms with orthorhombic S₈ and O₂ molecules. They leave out what the glass itself gained, where undoing the defect shows a gain. An atom's spin or share is that in its Voronoi cell.", "charges_tried": ["+2", "+1", "0", "−1"], "site": "5 of 6", "place_angstrom": [11.59, 3.72, 3.56], "bonds_of_the_O_that_was_there_in_r2scan": "Hf at 2.02, Hf at 2.15, Hf at 2.21 Å", "the_host_cells_atoms_by_number_of_bonds_in_r2scan": {"Hf": {"5": 5, "6": 9, "7": 4}, "O": {"2": 40, "3": 29, "4": 3}, "Si": {"4": 18}}, "structure_before_relaxing_made_from_the_r2scan_host": {"lattice_angstrom": [[11.917, 0.089, -0.048], [0.1, 10.959, -0.023], [-0.044, -0.022, 11.707]], "positions_angstrom": {"Hf1": [8.77, 1.28, 11.3], "Hf2": [3.52, 7.93, 1.06], "Hf3": [5.63, 10.28, 0.23], "Hf4": [7.26, 10.35, 9.0], "Hf5": [11.68, 1.98, 4.82], "Hf6": [3.83, 9.63, 4.35], "Hf7": [6.43, 8.06, 6.2], "Hf8": [4.87, 8.41, 9.19], "Hf9": [7.52, 6.52, 8.94], "Hf10": [10.15, 3.34, 2.2], "Hf11": [7.11, 8.44, 2.9], "Hf12": [7.24, 3.29, 9.19], "Hf13": [11.33, 5.19, 5.19], "Hf14": [0.29, 3.2, 10.49], "Hf15": [1.76, 10.79, 9.39], "Hf16": [8.92, 8.49, 11.28], "Hf17": [0.06, 0.48, 0.44], "Hf18": [10.35, 4.05, 7.98], "O19": [3.36, 3.97, 8.41], "O20": [3.06, 6.53, 9.05], "O21": [10.43, 0.71, 10.25], "O22": [10.52, 1.32, 3.08], "O23": [12.01, 10.23, 8.63], "O24": [5.75, 6.94, 8.07], "O25": [9.33, 9.65, 9.22], "O26": [10.73, 4.71, 10.14], "O27": [1.11, 6.04, 4.98], "O28": [8.04, 8.33, 4.79], "O29": [8.25, 10.84, 2.82], "O30": [1.53, 7.56, 7.08], "O31": [10.36, 8.79, 5.96], "O32": [9.82, 6.41, 4.9], "O33": [5.85, 2.89, 10.71], "O34": [8.52, 4.91, 8.46], "O35": [10.9, 3.3, 6.06], "O36": [6.68, 6.6, 2.67], "O37": [0.69, 7.6, 9.62], "O38": [2.1, 0.93, 7.92], "O39": [6.04, 6.36, 5.38], "O40": [10.88, 8.17, 11.49], "O41": [10.05, 0.55, 7.5], "O42": [5.52, 9.01, 1.8], "O43": [1.62, 1.9, 5.44], "O44": [7.21, 8.32, 9.88], "O45": [6.12, 0.85, 1.35], "O46": [4.07, 4.96, 10.86], "O47": [11.17, 2.48, 0.46], "O48": [8.79, 6.39, 10.75], "O49": [5.72, 9.12, 4.58], "O50": [7.51, 0.25, 7.24], "O51": [1.34, 0.48, 1.91], "O52": [8.39, 8.41, 1.4], "O53": [8.7, 1.75, 5.4], "O54": [8.72, 2.66, 7.79], "O55": [5.89, 9.38, 7.68], "O56": [8.45, 2.06, 1.49], "O57": [3.17, 10.62, 5.87], "O58": [5.26, 4.59, 3.55], "O59": [1.71, 7.49, 0.34], "O60": [3.64, 10.64, 0.53], "O61": [10.53, 9.63, 3.43], "O62": [11.61, 11.06, 5.31], "O63": [3.98, 2.03, 6.62], "O64": [7.8, 10.4, 11.31], "O65": [11.17, 5.58, 7.12], "O66": [5.84, 3.29, 7.88], "O67": [8.3, 7.44, 7.07], "O68": [1.64, 4.57, 10.28], "O69": [4.63, 8.21, 11.17], "O70": [11.74, 2.81, 8.69], "O71": [3.7, 0.37, 3.22], "O72": [0.91, 9.76, 11.18], "O73": [3.19, 7.84, 5.03], "O74": [5.96, 4.7, 0.99], "O75": [5.39, 10.35, 9.91], "O76": [4.39, 4.5, 6.05], "O77": [10.21, 10.81, 1.0], "O78": [7.63, 1.3, 9.68], "O79": [8.87, 3.71, 3.67], "O80": [2.84, 9.01, 8.9], "O81": [6.82, 2.05, 3.62], "O82": [2.78, 9.19, 2.49], "O83": [6.51, 5.19, 10.09], "O84": [8.66, 3.46, 10.85], "O85": [9.91, 4.9, 1.0], "O86": [6.94, 3.88, 5.46], "O87": [0.75, 8.63, 4.77], "O88": [1.23, 1.33, 10.74], "O89": [4.13, 6.35, 1.94], "Si90": [8.7, 1.27, 6.96], "Si91": [7.29, 1.24, 2.34], "Si92": [7.84, 2.89, 4.58], "Si93": [0.51, 8.15, 11.15], "Si94": [2.66, 1.13, 6.41], "Si95": [5.55, 4.38, 11.16], "Si96": [5.65, 4.84, 5.11], "Si97": [10.5, 10.73, 8.84], "Si98": [9.23, 7.66, 5.71], "Si99": [9.9, 10.86, 2.62], "Si100": [9.46, 4.92, 11.15], "Si101": [11.31, 9.56, 4.89], "Si102": [1.93, 7.63, 8.61], "Si103": [4.38, 3.44, 7.26], "Si104": [5.5, 5.56, 2.29], "Si105": [2.92, 10.8, 1.99], "Si106": [3.04, 4.97, 9.63], "Si107": [1.69, 7.47, 5.45], "S108": [11.59, 3.72, 3.56]}}, "gap_in_hse06_ev": 5.92, "gap_in_r2scan_ev": 4.71, "levels": [{"charges": "+2/+1", "above_valence_edge_in_hse06_ev": 2.91, "below_conduction_edge_in_hse06_ev": 3.01, "above_valence_edge_in_r2scan_ev": 1.88}, {"charges": "+1/0", "above_valence_edge_in_hse06_ev": 1.36, "below_conduction_edge_in_hse06_ev": 4.56, "above_valence_edge_in_r2scan_ev": 0.58}, {"charges": "0/−1", "above_valence_edge_in_hse06_ev": 5.89, "below_conduction_edge_in_hse06_ev": 0.03, "above_valence_edge_in_r2scan_ev": 4.98, "notes_on_hse06": ["Here the spin changes on the atoms beside the S, and hardly on the S itself."]}, {"charges": "+2/0", "above_valence_edge_in_hse06_ev": 2.13, "below_conduction_edge_in_hse06_ev": 3.79, "above_valence_edge_in_r2scan_ev": 1.23}], "vertical_levels": [{"from_charge": "+1", "to_charge": "+2", "above_valence_edge_in_hse06_ev": -0.57, "below_conduction_edge_in_hse06_ev": 6.49, "notes_on_hse06": ["Here it lies within the valence band."]}, {"from_charge": "+1", "to_charge": "0", "above_valence_edge_in_hse06_ev": 3.48, "below_conduction_edge_in_hse06_ev": 2.44}, {"from_charge": "0", "to_charge": "+1", "above_valence_edge_in_hse06_ev": -0.32, "below_conduction_edge_in_hse06_ev": 6.24, "notes_on_hse06": ["Here it lies within the valence band."]}, {"from_charge": "−1", "to_charge": "0", "above_valence_edge_in_hse06_ev": 4.55, "below_conduction_edge_in_hse06_ev": 1.37}], "u_by_charge_in_hse06_ev": {"+1": -1.56, "0": 4.53}, "states_in_hse06": [{"charge": "+2", "unpaired_electrons": 0, "carriers": "on or beside the defect", "lowest_of_the_charges_tried_at_fermi_levels": "below 2.13 eV", "formation_energy_in_r2scan_ev": 0.15, "correction_included_in_hse06_ev": 0.49, "bonds_of_the_added_S": "O at 1.72, Hf at 2.52, Hf at 2.71 Å", "new_bonds_between_anions": ["O22–S108 at 1.72 Å"], "unpaired_electrons_tried_in_either_method": [0, 2], "starts": {"HSE06": 1, "r²SCAN": 17}, "largest_force_ev_per_angstrom": 0.039, "relaxed_positions_of_atoms_that_moved_over_0.15_angstrom": {"Hf2": [3.24, 7.63, 0.98], "Hf3": [5.74, 10.9, 0.23], "Hf5": [11.46, 1.71, 5.58], "Hf10": [10.45, 3.49, 2.18], "Hf11": [6.98, 8.6, 2.96], "Hf13": [11.18, 5.4, 5.37], "Hf15": [1.89, 10.73, 9.53], "O20": [2.99, 6.45, 8.94], "O22": [11.72, 2.43, 3.63], "O23": [12.12, 10.4, 8.65], "O27": [0.81, 6.4, 4.88], "O28": [7.98, 8.51, 4.84], "O29": [8.4, 10.66, 2.85], "O31": [10.41, 8.71, 5.85], "O32": [9.54, 6.39, 4.98], "O33": [5.68, 2.86, 10.72], "O35": [10.81, 3.53, 6.13], "O36": [6.48, 6.85, 2.42], "O38": [2.76, 0.82, 8.3], "O39": [6.18, 6.45, 5.33], "O40": [10.8, 8.18, 11.31], "O41": [10.23, 0.63, 7.39], "O42": [5.94, 9.6, 1.63], "O43": [1.34, 1.31, 6.14], "O45": [6.94, 1.24, 1.1], "O47": [11.34, 2.5, 0.52], "O52": [8.7, 8.55, 1.52], "O53": [8.91, 1.87, 5.53], "O54": [8.78, 2.57, 8.02], "O56": [9.14, 1.94, 1.77], "O57": [3.42, 10.53, 6.04], "O58": [5.52, 4.64, 3.52], "O59": [1.42, 7.25, 0.36], "O60": [3.81, 11.2, 0.54], "O61": [10.62, 9.04, 3.19], "O62": [10.96, 11.04, 4.69], "O63": [3.8, 2.18, 6.35], "O64": [7.95, 10.31, 11.25], "O65": [11.07, 5.76, 7.28], "O66": [5.86, 3.0, 7.8], "O67": [8.22, 7.56, 7.11], "O68": [1.6, 4.48, 10.12], "O69": [4.36, 8.0, 11.2], "O73": [3.12, 7.84, 4.89], "O75": [5.47, 10.26, 10.06], "O76": [4.64, 4.55, 6.05], "O77": [10.32, 10.65, 1.01], "O78": [7.49, 1.26, 9.83], "O79": [9.25, 3.78, 3.75], "O81": [7.21, 2.05, 3.65], "O82": [3.04, 9.23, 2.21], "O83": [6.38, 5.12, 10.0], "O84": [8.55, 3.43, 10.97], "O86": [7.18, 3.99, 5.44], "O87": [0.87, 9.03, 4.84], "O89": [3.98, 6.2, 2.02], "Si91": [7.83, 1.24, 2.45], "Si92": [8.13, 3.01, 4.61], "Si94": [2.82, 0.96, 6.69], "Si96": [5.86, 4.91, 5.08], "Si99": [9.63, 9.75, 2.16], "Si101": [11.22, 9.48, 4.66], "Si107": [1.62, 7.67, 5.41], "S108": [12.53, 3.94, 3.53]}}, {"charge": "+1", "unpaired_electrons": 1, "carriers": "on or beside the defect", "formation_energy_in_r2scan_ev": 2.04, "correction_included_in_hse06_ev": 0.18, "bonds_of_the_added_S": "Hf at 2.58, Hf at 2.73, Hf at 2.76 Å", "atoms_with_most_spin": [{"atom": "S108", "spin": 0.62}, {"atom": "O22", "spin": 0.33, "from_the_added_atom_angstrom": 2.5, "bonds": "Hf at 2.09, Hf at 2.10, Hf at 2.39 Å"}], "unpaired_electrons_tried_in_either_method": [1], "starts": {"HSE06": 1, "r²SCAN": 15}, "largest_force_ev_per_angstrom": 0.045, "relaxed_positions_of_atoms_that_moved_over_0.15_angstrom": {"Hf10": [10.09, 3.39, 2.05], "Hf13": [11.32, 5.32, 5.33], "Hf15": [1.75, 10.86, 9.65], "Hf16": [8.95, 8.47, 11.13], "Hf17": [0.05, 0.66, 0.81], "O19": [3.38, 4.14, 8.31], "O22": [11.26, 1.81, 2.78], "O27": [1.07, 6.22, 5.12], "O29": [8.19, 10.66, 2.82], "O30": [1.44, 7.74, 7.2], "O36": [6.78, 6.58, 2.5], "O37": [0.69, 7.71, 9.78], "O38": [2.24, 0.95, 8.2], "O42": [5.64, 9.01, 1.71], "O43": [1.53, 1.72, 5.69], "O47": [10.92, 2.49, 0.28], "O51": [1.55, 0.55, 2.03], "O52": [8.7, 8.59, 1.57], "O56": [8.56, 1.97, 1.56], "O57": [3.25, 10.63, 6.06], "O58": [5.4, 4.57, 3.47], "O59": [1.71, 7.59, 0.47], "O61": [10.55, 9.36, 3.31], "O62": [11.3, 11.1, 5.06], "O71": [3.88, 0.36, 3.29], "O72": [0.8, 9.88, 11.42], "O73": [3.2, 7.91, 5.21], "O79": [9.06, 3.61, 3.72], "O80": [2.83, 9.1, 9.05], "O81": [6.96, 1.96, 3.65], "O82": [2.91, 9.22, 2.57], "O87": [0.81, 8.82, 4.85], "O88": [1.18, 1.41, 10.97], "Si93": [0.5, 8.25, 11.31], "Si94": [2.68, 1.11, 6.64], "Si99": [9.52, 9.88, 2.2], "Si102": [1.88, 7.76, 8.72], "Si105": [3.08, 10.82, 2.05], "Si107": [1.67, 7.63, 5.59], "S108": [12.35, 4.03, 3.12]}}, {"charge": "0", "unpaired_electrons": 0, "lowest_of_the_charges_tried_at_fermi_levels": "above 2.13 eV and below 5.89 eV", "formation_energy_in_r2scan_ev": 2.62, "bonds_of_the_added_S": "Hf at 2.47, Hf at 2.56, Hf at 2.66 Å", "unpaired_electrons_tried_in_either_method": [0], "starts": {"HSE06": 2, "r²SCAN": 13}, "largest_force_ev_per_angstrom": 0.038, "relaxed_positions_of_atoms_that_moved_over_0.15_angstrom": {"Hf13": [11.43, 5.29, 5.31], "O27": [1.23, 6.09, 5.14], "O30": [1.54, 7.71, 7.14], "O38": [2.21, 0.92, 8.03], "O43": [1.58, 1.88, 5.6], "O47": [11.04, 2.43, 0.38], "S108": [12.23, 3.87, 3.21]}}, {"charge": "−1", "unpaired_electrons": 1, "carriers": "on or beside the defect", "lowest_of_the_charges_tried_at_fermi_levels": "above 5.89 eV", "formation_energy_in_r2scan_ev": 7.6, "correction_included_in_hse06_ev": 0.11, "bonds_of_the_added_S": "Hf at 2.48, Hf at 2.49, Hf at 2.64 Å", "atoms_with_most_spin": [{"atom": "Hf10", "spin": 0.39, "from_the_added_atom_angstrom": 2.5, "bonds": "O at 1.99, O at 1.99, O at 2.31, O at 2.33, O at 2.39, S at 2.48 Å"}, {"atom": "Hf13", "spin": 0.23, "from_the_added_atom_angstrom": 2.6, "bonds": "O at 1.96, O at 2.00, O at 2.02, O at 2.12, S at 2.64 Å"}], "other_minima": [{"uncorrected_energy_over_this_in_hse06_ev": -0.33, "unpaired_electrons": 1, "carriers": "some trapped elsewhere in the film"}, {"uncorrected_energy_over_this_in_hse06_ev": -0.18, "unpaired_electrons": 1, "carriers": "some trapped elsewhere in the film"}], "unpaired_electrons_tried_in_either_method": [1], "starts": {"HSE06": 3, "r²SCAN": 11}, "largest_force_ev_per_angstrom": 0.046, "relaxed_positions_of_atoms_that_moved_over_0.15_angstrom": {"Hf5": [11.84, 1.92, 4.83], "Hf13": [11.32, 5.19, 5.03], "O38": [2.34, 0.88, 8.1], "O43": [1.68, 1.81, 5.68], "O47": [11.04, 2.45, 0.34], "O57": [3.31, 10.59, 5.97], "O63": [4.12, 2.0, 6.68], "O65": [11.04, 5.61, 6.99], "O66": [5.86, 3.45, 7.9], "Si94": [2.81, 1.08, 6.56], "S108": [12.45, 3.68, 3.17]}}]}